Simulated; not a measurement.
{"formula": "Y3AgIn3Ge2", "space_group": "P-62m", "property": "orbital make-up of the electronic states", "method": {"name": "r²SCAN, with Löwdin's projections of the states", "program": "our DFT code", "known_error": "In our tests on 61 crystals, our DFT code and VASP agreed within 0.05 eV on a centre and 1 point on a share nine times in ten, but another choice of orbitals often changes a share by 10 to 60% of itself, and typically moves a centre by 0.1 eV, or by 0.3 for an early metal's d and 0.7 for a metal's p."}, "notes": ["Our DFT code projects the states on free atoms' orbitals, made orthogonal by Löwdin's method, and our own script averages over energy, so counts and shares are approximate.", "A shell's centre is the mean energy of the middle 80% of its filled states, over all its element's atoms, and its marks are the means around their 10% and 90% points. Its count includes its share of the bonds, so a formally empty shell has one too.", "Energies are from the Fermi level, and states are counted down to −12 eV, or −17 for Y 4d, In 5s, In 5p, Ge 4s and Ge 4p. A shell may have gaps between its marks, so its centre is a mean and needn't be a level. Weight in a distant band can pull a mark far out, and the centre too.", "Densities of states are of both spins, and are converged to about 5%, except beside narrow peaks and in dips. Those at the Fermi level are averaged over about 0.1 eV, so beside a steep edge they take in its tail.", "The rest of the states lies in shells that aren't named, such as most elements' outer s, or in no orbital, as between the atoms. Most metals' empty p shells aren't projected on, so their neighbours' counts and shares take in part of that weight.", "The d shell of Y is wide enough to take in part of the neighbours' states, so its weight in the filled states and at the Fermi level can be too high.", "These states are calculated without spin–orbit coupling, which would split In 5p."], "structure": {"cell": {"a": 7.418, "c": 4.315}, "sites": [["Y", "3f", 0.4097, 0, 0], ["Ag", "1a", 0, 0, 0], ["In", "3g", 0.7509, 0, 0.5], ["Ge", "2d", "1/3", "2/3", 0.5]], "relaxed_in": "r²SCAN", "starting_structure": "a calculated one from the Alexandria database"}, "values": {"filled_shells": {"Y 4d": {"electrons_per_atom": 2.1, "centre_eV": -2.43, "lower_mark_eV": -7.2, "upper_mark_eV": -0.3}, "Ag 4d": {"electrons_per_atom": 9.7, "centre_eV": -5.87, "lower_mark_eV": -6.5, "upper_mark_eV": -4.9}, "In 5s": {"electrons_per_atom": 1.1, "centre_eV": -6.14, "lower_mark_eV": -9.5, "upper_mark_eV": -1.6}, "In 5p": {"electrons_per_atom": 2.2, "centre_eV": -3.4, "lower_mark_eV": -8.2, "upper_mark_eV": -0.8}, "Ge 4s": {"electrons_per_atom": 1.3, "centre_eV": -8.91, "lower_mark_eV": -10.2, "upper_mark_eV": -4.3}, "Ge 4p": {"electrons_per_atom": 3.0, "centre_eV": -2.97, "lower_mark_eV": -5.9, "upper_mark_eV": -1.3}}, "states_at_the_fermi_level_per_eV_per_atom": 0.43, "mean_states_per_eV_per_atom_in_ranges_from_the_fermi_level": {"−1.5 to 0 eV": 0.35, "−0.3 to 0 eV": 0.51, "0 to 0.3 eV": 0.37, "0 to 1.5 eV": 0.55}, "shares_at_the_fermi_level_percent": {"Y 4d": 54, "In 5p": 17, "Ge 4p": 14, "In 5s": 6, "Ag 4d": 3, "Ge 4s": 1, "the rest": 5}, "states_at_the_fermi_level_per_eV_per_atom_of_its_element": {"Y 4d": 0.7, "Ag 4d": 0.1, "In 5s": 0.075, "In 5p": 0.22, "Ge 4s": 0.029, "Ge 4p": 0.27}}, "ground_state": {"method": "r²SCAN", "program": "our DFT code", "energy_above_hull_meV_per_atom": 56, "magnetic_order": "none"}, "notes_on_the_results": {"notes": ["Within 1.5 eV of the Fermi level the density of states, per eV and atom and averaged over about 0.1 eV, is highest (0.97) at +0.95 eV. It stays above half of that from +0.63 to +1.33 eV. Within 1.5 eV of the Fermi level it is lowest (0.22) at −1.10 eV."]}, "run_times": {"this_property": ["Our DFT code, r²SCAN single point with density of states (9 atoms, 288 k-points, 1,500-point k-mesh for the density of states): 22 s on 16 vCPUs (AMD EPYC)."]}}